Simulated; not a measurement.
{"formula": "La2MgAl2", "space_group": "P4/mbm", "property": "electric field gradients and quadrupole couplings", "method": {"name": "r²SCAN", "program": "dft", "known_error": "These runs use the DFT code's usual PAW data, as the ground state did."}, "notes": ["The gradients are for atoms at rest. Vzz is the tensor's principal value of largest size. A coupling is the size of eQVzz/h, for the isotope's tabulated quadrupole moment Q (Stone, IAEA, INDC(NDS)-0833, 2021).", "The gradients are those of the magnetic state, whose order, uneven filling of the orbitals or slight distortion can give a site a gradient or an asymmetry that the structure's symmetry forbids. Where it makes a site's atoms differ, the largest is given. An NQR line leaves out the hyperfine field of that order, which would split it."], "caution": "Some of these results are doubtful; see the notes after them.", "structure": {"cell": {"a": 7.671, "c": 4.818}, "sites": [["La", "4g", 0.1679, 0.6679, 0], ["Mg", "2b", 0, 0, 0.5], ["Al", "4h", 0.3738, 0.8738, 0.5]], "relaxed_in": "r²SCAN", "starting_structure": "a calculated one from the Alexandria database"}, "values": {"sites": {"La": {"Vzz_1e21_V_per_m2": 8.18, "asymmetry": 0.15, "isotope": "139La", "quadrupole_coupling_size_MHz": 40.7, "highest_NQR_line_MHz": 8.71}, "Mg": {"Vzz_1e21_V_per_m2": 1.49, "asymmetry": 0.0, "isotope": "25Mg", "quadrupole_coupling_size_MHz": 7.17, "highest_NQR_line_MHz": 2.15}, "Al": {"Vzz_1e21_V_per_m2": -1.98, "asymmetry": 0.82, "Vzz_axis": "along c", "isotope": "27Al", "quadrupole_coupling_size_MHz": 7.03, "highest_NQR_line_MHz": 1.92}}}, "ground_state": {"method": "r²SCAN", "program": "dft", "energy_above_hull_meV_per_atom": 77, "magnetic_order": "ferromagnetic"}, "notes_on_the_results": {"notes": ["By Löwdin's projections in the DFT code, Al's p orbital along the axis of Vzz holds 0.88 electrons, and the two across it 0.82 each on average. These counts move charge from anions to cations, so they compare only between sites with like neighbours, and to about 0.03 electron. In our tests an imbalance of under 0.2 electron followed the gradient poorly.", "At La and Mg, a coarser mesh of k-points may change the gradient by up to a quarter, or by 0.04 × 10²¹ V/m² where it is small.", "Where the asymmetry is near 1, Vzz's sign and axis say little.", "The remaining notes are on the crystal's structure and ground state.", "DFT often gives a metal weak moments that the real one lacks, so this one's may not be real."]}, "run_times": {"this_property": ["r²SCAN single point with electric field gradients (10 atoms, 1,408 k-points, spin-polarised): 4.9 min on 4 vCPUs (Intel Xeon).", "r²SCAN single point with electric field gradients on a coarser k-mesh as a check (10 atoms, 648 k-points, spin-polarised): 4.6 min on 4 vCPUs (Intel Xeon).", "r²SCAN single point, 2 runs (10 atoms, 300 k-points, spin-polarised): 19 to 24 s each on 16 vCPUs (Intel Xeon).", "Together these used 49 vCPU-minutes."]}}